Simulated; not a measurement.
{"formula": "CaCu3Ga2Sb2O12", "space_group": "Pn-3", "property": "magnetic ground state among collinear orders", "method": {"name": "r²SCAN+U (U = 3 eV on Cu)", "program": "dft", "known_error": "It can choose the wrong order, or give one to a crystal that really has none, and on three antiferromagnets of divalent Cu in our tests, r²SCAN with a U made the strongest coupling 1.3 to 1.9 times the measured one. Its competing phases and elements may have used one too. Put on one zero, their energies agreed within 0.13 meV per atom in nine of ten, but about one magnetic run in fifty ended in another state."}, "notes": ["The moments are spins alone, and a site's is that within a sphere whose radius is about 0.4 of its atom's shortest bond.", "The values with spin–orbit coupling rest on a further run, with no atom moved and the spins started along c. All the others leave it out.", "In our tests on ten oxides and oxychlorides of divalent Cu, the gap in r²SCAN with a U missed measured ones by 0.4 eV on average, and was from 1.0 too narrow to 0.4 too wide."], "caution": "Some of these results are doubtful; see the notes after them.", "structure": {"origin_choice": 2, "cell": {"a": 7.459}, "sites": [["Ca", "2a", 0.25, 0.25, 0.25], ["Cu", "6d", 0.25, 0.75, 0.75], ["Ga", "4b", 0, 0, 0], ["Sb", "4c", 0.5, 0.5, 0.5], ["O", "24h", 0.0541, 0.5724, 0.7499]], "relaxed_in": "r²SCAN+U (U = 3 eV on Cu)", "starting_structure": "a calculated one from the Open Quantum Materials Database"}, "values": {"magnetic_order": "ferromagnetic", "kind_of_order_is_decided_in_this_method": true, "net_moment_μB_per_formula_unit": 3.0, "magnetisation_T": 0.17, "site_moments_μB": {"Cu": 0.7, "O": 0.07}, "with_spin_orbit": {"sizes_of_spin_moments_μB": {"Cu": 0.7}, "net_spin_moment_μB_per_formula_unit": 2.99}, "without_it_on_the_same_k_points": {"sizes_of_spin_moments_μB": {"Cu": 0.7}, "net_spin_moment_μB_per_formula_unit": 3.0}, "list_of_orders": [{"order": "parallel spins", "energy_meV_per_magnetic_atom": 0}, {"order": "spins opposed in all of the Cu–Cu pairs at 3.73 Å and none at 5.27 Å", "energy_meV_per_magnetic_atom": 0.8}, {"order": "spins opposed in 1/3 of the Cu–Cu pairs at 3.73 Å and 1/3 at 5.27 Å", "energy_meV_per_magnetic_atom": 0.9}, {"order": "spins opposed in half of the Cu–Cu pairs at 3.73 Å and half at 5.27 Å", "energy_meV_per_magnetic_atom": 1.1}]}, "ground_state": {"method": "r²SCAN+U", "program": "dft", "energy_above_hull_meV_per_atom": 17}, "notes_on_the_results": {"notes": ["By their coarse meshes of k-points, the list's energies can be several meV off.", "This is the lowest state found from 12 collinear starts. The list's distances and energies, per Cu, are from rougher runs with fewer k-points, on the structure relaxed from parallel spins. With the full k-points, and relaxed only where that promised a gain, the best other state lies 0.8 meV per Cu higher. The list leaves out further states, from +1.1 up.", "The electrons with a U may settle in several states, and this is the lowest that a search found in this cell."]}}